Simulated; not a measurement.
{"film": "amorphous InGaZnO₄ (cooled at 270 K/ps)", "defect": "one H in an oxygen vacancy", "method": "Plane-wave PAW DFT in VASP 6.6.1, with the potentials In_d, Ga_d_GW, Zn, O and H, at 450 eV, in a periodic amorphous cell of about 72 metal atoms, made self-consistent at the one k-point (¼, ¼, ¼). Each run begins with a rough one in PBEsol, which in a charged cell gives a BRMIX warning, as it starts from neutral atoms. Every run is a single point at a structure that r²SCAN relaxed in our DFT code, in a cell that a learned potential had quenched. A defect's structure is a minimum from a search about one site. It needn't be the lowest there, nor its charge the stable one. The cell has one defect for about 100 O, and a uniform background cancels any charge. Its O are matched to the perfect film's by the least movement, which also names any vacant site, and a distance from the defect is from the nearest of that site and its H. r²SCAN and LAK are meta-GGAs, and HSE06 is a screened hybrid. A hyperfine coupling, as ESR or ENDOR sees it, is between the cell's one unpaired electron and a nucleus, with the atoms at rest, scalar relativity and no spin–orbit coupling. It has an isotropic (Fermi contact) part and a dipolar one, and its principal values include both. The core's polarisation is included for O, and left out for the metals. The nuclear g-factors are 5.586 for ¹H, −0.758 for ¹⁷O, 1.231 for ¹¹⁵In, 1.344 for ⁶⁹Ga and 0.350 for ⁶⁷Zn, from PySCF's table. An atom's spin is that within its own sphere, so the atoms' spins add up to less than one, and H's small sphere holds only about 37% of a neutral H atom's. The spread is the share of the atoms over which the spin lies, by the participation ratio of their spins' sizes. The pattern's standard deviation is that in field of all the ESR lines together, resolved splittings included, from the couplings of all the cell's In, Ga and H, taken as those isotopes, over all directions, at a g of 2 and in a much greater field. It isn't one line's width, and where one nucleus gives most of it, ESR may see separate lines. In, Ga and Zn count as bonded to O within 2.65, 2.35 and 2.5 Å, and to H within 2.45, 2.2 and 2.25, and H to O within 1.3.", "film's_making": "The film is modelled by 8 cubic, periodic and stoichiometric cells of 168 atoms, with no surface and no hydrogen of their own. A learned potential cooled each from a melt, at 270 K/ps from 1,900 to 700 K, at no pressure. r²SCAN relaxed the cells to zero pressure, though a cube keeps a shear stress of about 1 GPa, and aged them: it put a vacancy (neutral, and +2) or a proton at each O, or a hydride beside each metal atom, relaxed, undid that and relaxed again, and kept any form that was over 0.04 eV lower with no O–O or metal–metal bond. A wider search can still find lower ones. A sputtered or ALD film isn't made so, and its structure may differ.", "known_errors": "Such a form is almost never the stable one, and many sites have none. Of about 2,100, 99% lay over the mean of the two neighbouring charges in HSE06, and a neutral H atom by 1.7 to 3.2 eV. In eight small radicals in r²SCAN, each element's largest principal values were on average within 3% of those of PySCF with all electrons. In another, whose spin lies in a p orbital of O, r²SCAN's isotropic part there was 50% too large, and HSE06's 4%. At a Zn with spin in its d shell, the core's term that is left out can exceed the isotropic coupling. In six defects' cells in r²SCAN, four k-points moved the largest isotropic coupling by at most 3%, though in three the gap closed, so a larger cell, which wasn't tried, might not hold the electron so. LAK's and HSE06's values are at r²SCAN's structure, and would differ at their own. No second code has repeated a film.", "lab_check": "Against the largest principal values at ten nuclei, of interstitial Zn in ZnSe, H in CaF₂, muonium in MgO and the radicals ZnH, GaO and InO, HSE06's median miss was 5%, with eight within 30%, which passes our bars of 15% and three quarters. r²SCAN's was 5%, and LAK's 6%. But the only Ga and In among them, in GaO and InO, were 46 and 68% too small in HSE06, 30 and 44% in r²SCAN, and 10 and 12% in LAK. We found no measured coupling of a vacancy, or in a film.", "series": "Hyperfine couplings: single H atoms in oxygen vacancies in amorphous InGaZnO₄ (cooled at 270 K/ps)", "cell": {"name": "cell 4, site 84, from a later search", "atoms_with_no_defect": "In24 Ga24 Zn24 O96", "side_Å": 12.87, "film's_density_g/cm³": 5.75}, "charge": "0", "hydrogen_is": "H on metal", "metals_about_the_vacant_site_in_the_perfect_film": "InGaZn", "atoms_within_4_Å_of_the_defect_or_described_below,_by_their_numbers_in_this_cell,_xyz_in_Å": "the vacant site: -0.14 -0.09 -0.65; H 167: 0.00 0.00 0.00; Ga 34: -0.83 0.99 -1.05; In 20: 1.98 -0.45 0.29; Zn 51: 0.20 -0.87 -2.73; O 110: 1.97 -0.89 -1.78; O 78: -0.90 -0.24 2.37; O 155: -2.63 0.67 -1.31; O 89: -0.57 2.67 -0.36; O 127: 1.27 -1.96 1.50; O 116: 2.56 1.46 0.63; O 102: -1.46 -1.84 -2.80; O 83: -1.60 -2.60 0.41; In 19: -2.87 -1.49 -1.16; Zn 59: -2.37 -1.38 1.88; Ga 43: 0.16 -3.25 0.78; O 154: 0.98 -3.68 -0.83; O 143: -0.12 2.59 -3.30; O 128: 0.93 0.06 -4.26; In 14: 1.02 -1.09 3.47; Ga 37: 0.27 3.61 -1.74; Ga 40: -1.23 1.01 3.61; In 1: 0.00 0.39 -6.10", "about_this_form": ["A wider search in r²SCAN has since found a lower form at this site and charge.", "In r²SCAN this form's highest filled level lies over the conduction edge or within 0.3 eV of it, so in a larger cell the band may take its electrons.", "The perfect film here is a lower form of the cell, to which the search for this defect led."], "electrons": "one more than O²⁻, OH⁻, H⁻ and H₂ need", "spin's_spread": {"r²SCAN": 0.045, "LAK": 0.042, "HSE06": 0.038}, "atom_with_the_most_spin_in_its_sphere": {"r²SCAN": "Ga 34", "LAK": "Ga 34", "HSE06": "Ga 34"}, "nuclei,_which_are_any_H_and_the_atoms_with_the_most_spin_or_contact_density": [{"nucleus": "¹H of atom 167", "neighbours_(and_how_many_O_each_metal_has)": "Ga at 1.66 Å (2 O), In at 2.06 Å (4 O); nearest O at 2.54 and 2.75 Å", "spin_in_s,_p_and_d": {"r²SCAN": "0.055 0.000 0.000", "LAK": "0.052 0.000 0.000", "HSE06": "0.053 0.000 0.000"}, "isotropic_coupling_MHz": {"r²SCAN": 218, "LAK": 205, "HSE06": 205}, "principal_values_MHz": {"r²SCAN": [214, 216, 223], "LAK": [200, 203, 211], "HSE06": [201, 204, 211]}}, {"nucleus": "⁶⁹Ga of atom 34", "neighbours": "O at 1.84 and 1.84 Å; H at 1.66 Å; nearest metal Zn at 2.71 Å", "from_the_defect_Å": 1.34, "in_the_perfect_film": "O at 1.88, 1.88, 1.91, 2.05 and 2.05 Å; nearest metal In at 3.02 Å", "moved_from_there_Å": 1.25, "spin_in_s,_p_and_d": {"r²SCAN": "0.079 0.100 0.009", "LAK": "0.088 0.107 0.008", "HSE06": "0.087 0.110 0.011"}, "isotropic_coupling_MHz": {"r²SCAN": 1548, "LAK": 1719, "HSE06": 1669}, "principal_values_MHz": {"r²SCAN": [1474, 1483, 1688], "LAK": [1637, 1646, 1874], "HSE06": [1589, 1598, 1820]}}, {"nucleus": "⁶⁷Zn of atom 51", "neighbours": "O at 1.93, 1.94 and 2.01 Å; nearest metal Ga at 2.71 Å", "from_the_defect_Å": 2.25, "in_the_perfect_film": "O at 1.95, 2.00, 2.00 and 2.07 Å; nearest metal In at 3.16 Å", "moved_from_there_Å": 0.32, "spin_in_s,_p_and_d": {"r²SCAN": "0.026 0.035 0.019", "LAK": "0.025 0.037 0.019", "HSE06": "0.029 0.038 0.017"}, "isotropic_coupling_MHz": {"r²SCAN": 117, "LAK": 107, "HSE06": 125}, "principal_values_MHz": {"r²SCAN": [107, 111, 134], "LAK": [96, 100, 125], "HSE06": [114, 118, 142]}}, {"nucleus": "¹⁷O of atom 155", "neighbours_(and_how_many_O_each_metal_has)": "Ga at 1.84 Å (2 O), Ga at 1.94 Å (5 O), In at 2.18 Å (6 O)", "from_the_defect_Å": 2.68, "in_the_perfect_film": "Ga at 1.88 Å (5 O), Ga at 1.91 Å (5 O), In at 2.14 Å (6 O)", "moved_from_there_Å": 0.17, "spin_in_s,_p_and_d": {"r²SCAN": "0.005 0.060 0.000", "LAK": "0.005 0.065 0.000", "HSE06": "0.005 0.060 0.000"}, "isotropic_coupling_MHz": {"r²SCAN": -46.1, "LAK": -49.0, "HSE06": -45.7}, "principal_values_MHz": {"r²SCAN": [-33.2, -33.8, -71.4], "LAK": [-36.0, -36.6, -74.5], "HSE06": [-32.5, -33.1, -71.3]}}, {"nucleus": "¹⁷O of atom 143", "neighbours_(and_how_many_O_each_metal_has)": "Ga at 1.84 Å (4 O), Ga at 1.91 Å (4 O), Zn at 2.00 Å (4 O)", "from_the_defect_Å": 3.77, "in_the_perfect_film": "Ga at 1.82 Å (4 O), Ga at 1.90 Å (4 O), Zn at 1.99 Å (4 O)", "moved_from_there_Å": 0.14, "spin_in_s,_p_and_d": {"r²SCAN": "0.005 0.028 0.000", "LAK": "0.005 0.032 0.000", "HSE06": "0.005 0.026 0.000"}, "isotropic_coupling_MHz": {"r²SCAN": -44.7, "LAK": -46.5, "HSE06": -43.4}, "principal_values_MHz": {"r²SCAN": [-39.0, -39.0, -56.1], "LAK": [-40.3, -40.6, -58.8], "HSE06": [-37.8, -37.8, -54.6]}}, {"nucleus": "¹¹⁵In of atom 20", "neighbours": "O at 2.02, 2.06, 2.12 and 2.13 Å; H at 2.06 Å; nearest metal Zn at 3.27 Å", "from_the_defect_Å": 2.06, "in_the_perfect_film": "O at 2.05, 2.08, 2.13, 2.14 and 2.23 Å; nearest metal Zn at 3.16 Å", "moved_from_there_Å": 0.23, "spin_in_s,_p_and_d": {"r²SCAN": "0.009 0.011 0.006", "LAK": "0.008 0.012 0.005", "HSE06": "0.010 0.012 0.006"}, "isotropic_coupling_MHz": {"r²SCAN": 280, "LAK": 252, "HSE06": 275}, "principal_values_MHz": {"r²SCAN": [263, 265, 311], "LAK": [236, 237, 283], "HSE06": [258, 260, 308]}}, {"nucleus": "¹¹⁵In of atom 1", "neighbours": "O at 2.06, 2.08, 2.12, 2.22, 2.41 and 2.44 Å; nearest metal Zn at 2.99 Å", "from_the_defect_Å": 5.47, "in_the_perfect_film": "O at 2.12, 2.13, 2.17, 2.19, 2.36 and 2.43 Å; nearest metal In at 2.97 Å", "moved_from_there_Å": 0.12, "spin_in_s,_p_and_d": {"r²SCAN": "0.002 0.000 0.000", "LAK": "0.002 0.000 0.000", "HSE06": "0.002 0.000 0.000"}, "isotropic_coupling_MHz": {"r²SCAN": 77.9, "LAK": 50.7, "HSE06": 53.7}, "principal_values_MHz": {"r²SCAN": [77.3, 77.5, 78.8], "LAK": [50.1, 50.3, 51.6], "HSE06": [53.1, 53.3, 54.8]}}], "ESR_pattern's_standard_deviation_mT": {"whole": {"r²SCAN": 70.1, "LAK": 74.3, "HSE06": 73.3}, "without_the_nucleus_that_adds_most": {"r²SCAN": 32.7, "LAK": 28.1, "HSE06": 30.2}}, "run_times": ["r²SCAN single point with spin, and hyperfine couplings, in VASP (168 atoms): 2,474 s on 16 vCPUs (AMD EPYC).", "LAK single point with spin, and hyperfine couplings, in VASP (168 atoms): 2,690 s on 16 vCPUs (AMD EPYC).", "HSE06 single point with spin, and hyperfine couplings, in VASP (168 atoms): 3,158 s on 32 vCPUs (Intel Xeon)."]}